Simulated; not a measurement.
{"formula": "Cs6InS4", "space_group": "P6_3mc", "property": "magnetic ground state among collinear orders", "method": {"name": "r²SCAN+rVV10", "program": "dft", "known_error": "On insulators without a U in our tests, it told rightly whether a magnet has a net moment or is an antiferromagnet in 124 of 135, missed measured ordered moments by 0.4 μB on average, and gave an order to 9 of 22 that really have none. Its competing phases and elements may have used any of our builds. Put on one zero, their energies agreed within 0.13 meV per atom in nine of ten, but about one magnetic run in fifty ended in another state."}, "notes": ["The moments are spins alone, and a site's is that within a sphere whose radius is about 0.4 of its atom's shortest bond.", "A label such as Cs1 counts that element's sites, in the structure's order."], "caution": "Some of these results are doubtful; see the notes after them.", "structure": {"cell": {"a": 10.921, "c": 8.239}, "sites": [["Cs", "6c", 0.1366, 0.8634, 0], ["Cs", "6c", 0.47, 0.53, 0.3034], ["In", "2b", "1/3", "2/3", 0.6983], ["S", "2b", "1/3", "2/3", 0.0033], ["S", "6c", 0.2079, 0.7921, 0.6026]], "relaxed_in": "r²SCAN+rVV10", "starting_structure": "a calculated one from the Alexandria database"}, "values": {"magnetic_order": "antiferromagnetic", "kind_of_order_is_decided_in_this_method": true, "net_moment_μB_per_formula_unit": 0.0, "site_moments_μB": {"Cs1": [0.01, -0.01]}, "list_of_orders": [{"order": "spins opposed in all of the Cs1–Cs1 pairs at 4.86 Å and none at 6.45 Å", "energy_meV_per_magnetic_atom": -15.3}, {"order": "the ground state's order (spins opposed in all of the Cs1–Cs1 pairs at 4.86 Å and 2/3 at 6.45 Å)", "energy_meV_per_magnetic_atom": -14.5}, {"order": "an opposed order", "energy_meV_per_magnetic_atom": -7.6}, {"order": "spins opposed in 2/3 of the Cs1–Cs1 pairs at 6.45 Å", "energy_meV_per_magnetic_atom": -7.1}, {"order": "parallel spins", "energy_meV_per_magnetic_atom": 0}]}, "ground_state": {"method": "r²SCAN+rVV10", "program": "dft", "energy_above_hull_meV_per_atom": 30}, "notes_on_the_results": {"notes": ["By their coarse meshes of k-points, the list's energies can be several meV off.", "Spins are parallel out to 4.48 Å, and opposed in all of the Cs1–Cs1 pairs at 4.86 Å and in 2/3 at 6.44 Å. Each spin is spread over several atoms or lies between them. The spin density's absolute value adds up to 0.77 μB per formula unit, and the moments within atomic spheres, without their signs, to 0.03. The state that counts as parallel spins has a net moment of 0.86 μB per formula unit.", "This is the lowest state found from 16 collinear starts. The list's distances and energies, per magnetic atom, are from rougher runs with fewer k-points, on the structure relaxed from parallel spins. With the two compared states relaxed and with the full k-points, this state lies 14.8 meV per magnetic atom below parallel spins. Most of the moment lies outside the spheres of the atoms that count as magnetic, so these energies aren't couplings between those atoms' spins. The list leaves out the starts that lost their opposed spins, or that were compared only on other k-points, and some higher states. In the list, the state at 0 is a metal. With the full k-points, the start that is lowest in the list ends 0.5 meV per magnetic atom above this order, before either is relaxed. The atoms that count as magnetic here are half of the Cs."]}}